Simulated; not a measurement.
{"material": "amorphous SiO₂/largely crystalline HfO₂ with an oxide layer of 50% In and 50% Sr", "family": "dipole layers between amorphous silica and largely crystalline hafnia", "design": {"dopant": "Sr", "codopant": "In", "share": 50}, "added_cations_1e14_per_cm2": {"In": 3.63, "Sr": 3.63}, "method": "Learned potentials made this structure. NEP89 quenched the two films, and PET-MAD relaxed them, and then, with every mass set to 25 u, melted the middle of the stack at 5000 K, held it at 3200 K for 4.5 ps, cooled it to 1400 K in 9 ps and then to 100 K, and relaxed it. r²SCAN at 500 eV (PAW, Γ point, dipole correction) then relaxed it for up to 12 steps, towards 0.12 eV/Å. Atoms tagged 0 stayed where the potentials put them, and those tagged 2 moved as one body. The undoped stacks' and crystalline oxides' values were calculated beforehand in the DFT code, with the same PAW files. A threshold shift is the vacuum step of a blank, which is the same stack with a layer of HfO₂, less this stack's.", "check_against_measurements": "This method missed its check: for six elements, differences between mean shifts were 0.32 V off, where 0.25 was allowed and predicting no change gives 0.44. That supports a large change's direction, and not its size. The other quantities are unchecked. No measured shift was compared for In. Measured with Sr alone, in other stacks: the most negative of five caps of unknown dose (Kirsch et al., Applied Physics Letters, 2008), whose shifts were 0.25 to 0.6 V in size (Sivasubramani et al., VLSI Symposium 2007).", "limits": "There is no silicon channel, gate metal or fixed charge, and the layer was put at the interface by hand. The potentials have no explicit long-range electrostatics. PET-MAD's energies favour large dipoles more than r²SCAN's do, so it probably exaggerates differences between layers. The slab's free faces can set its gap. The melt's height is fixed by an assumed volume for each oxide, which the added thickness mostly repeats.", "note": "This is one small glass. Its step scatters from glass to glass by 0.6 to 1.2 V, depending on the layer, so only the mean of many is a prediction. A state's shares are as the DFT code divides it among the atoms, and another division would give other shares.", "zero_of_the_shifts": "The blank only adds HfO₂ to HfO₂, which should shift nothing, yet its vacuum step lies 0.26 ± 0.05 V from that of the stack with no layer, for an unknown cause. So the zero of these shifts is unsure by about that much, and those from the blank were mostly more negative than the measured ones.", "threshold_shift_of_all_cells_V": {"mean": -0.814, "standard_error": 0.07, "cells": 127, "mean_from_the_stack_with_no_layer": -0.549}, "r2SCAN": {"vacuum_step_hafnia_less_silica_eV": -0.484, "slab_gap_eV": 3.383, "highest_filled_state_shares": {"Si": 0.03, "O": 0.95, "Hf": 0.0, "In": 0.01, "Sr": 0.01}, "lowest_empty_state_shares": {"Si": 0.05, "O": 0.56, "Hf": 0.02, "In": 0.34, "Sr": 0.04}, "threshold_shift_V": -0.478, "largest_force_left_eV_per_angstrom": 0.109, "dopants": {"In": {"effective_coordination_number": 4.86, "oxygen_bond_angstrom": 2.129, "share_of_its_oxygens_on_Si": 0.41, "share_of_its_oxygens_on_Hf": 0.53}, "Sr": {"effective_coordination_number": 4.89, "oxygen_bond_angstrom": 2.553, "share_of_its_oxygens_on_Si": 0.47, "share_of_its_oxygens_on_Hf": 0.53}}, "Si_O_Si_bridges": 43, "oxygens_on_one_Si": 10, "O_O_bonds": 0}, "structure_from_the_learned_potentials": {"cell_angstrom": [10.5, 10.5, 29.0], "elements": "Si O Si O O Si Si O Si O O O O Si O Si O O O O Si O Si O O Si Si Si O O O O Si O O Si O O O Si O O O Si O Si O O O O O O O Si Si O O O O O O O Si Si Si O Si O O Si O O Hf Hf Hf Hf Hf O O O Hf Hf O Hf Hf O O O O O O Hf O O O O O O Hf Hf O Hf O O O O O O Hf O O O Hf O Hf O Hf Hf O O O O O Hf O Hf O O O O O Hf Hf O Hf Hf O O O O O O O O In O O Sr O O Sr O O O O Sr O Sr In In O In", "tags": "111100101001000000000101111000010101001010100010101100110001111111110011222122222111221121121212111112121112121222121121221212121221122121112122111111111111111111", "positions_angstrom": [[6.847, 4.722, 9.161], [2.832, 5.96, 13.795], [2.724, 2.035, 10.51], [9.475, 2.352, 11.507], [0.617, 8.298, 5.815], [5.634, 7.336, 8.495], [3.857, 6.671, 12.828], [6.863, 6.361, 8.945], [9.383, 0.729, 11.328], [8.092, 10.269, 7.891], [0.619, 5.64, 5.95], [4.92, 8.077, 9.789], [3.835, 1.949, 5.324], [0.667, 4.243, 6.78], [4.625, 6.351, 7.669], [8.202, 0.136, 6.296], [4.425, 3.103, 7.566], [7.179, 9.641, 5.484], [0.771, 4.534, 8.379], [8.822, 2.155, 8.525], [4.677, 1.736, 8.404], [5.286, 4.406, 9.639], [8.435, 2.931, 7.158], [2.486, 9.45, 9.873], [3.167, 7.682, 11.722], [3.921, 4.814, 10.455], [3.563, 0.32, 12.742], [1.352, 7.004, 6.41], [7.817, 1.752, 6.174], [5.42, 7.312, 5.323], [9.778, 3.491, 6.458], [0.068, 10.426, 10.503], [3.579, 0.453, 5.967], [5.074, 7.396, 13.656], [2.006, 3.444, 6.348], [3.731, 8.774, 10.685], [9.753, 10.49, 5.816], [1.272, 7.04, 8.044], [2.578, 9.759, 13.492], [5.799, 8.831, 5.889], [4.463, 9.921, 11.64], [2.869, 7.014, 5.862], [2.898, 3.592, 10.906], [7.788, 0.97, 8.939], [6.238, 1.427, 8.728], [0.658, 9.84, 6.312], [7.774, 4.162, 10.391], [2.009, 0.063, 5.758], [0.35, 6.328, 10.414], [0.725, 9.852, 7.921], [7.996, 0.466, 10.473], [9.3, 10.411, 12.717], [3.978, 0.544, 7.545], [3.627, 3.347, 6.17], [9.864, 6.533, 11.743], [1.682, 1.492, 9.375], [5.976, 8.555, 7.482], [4.214, 4.76, 5.571], [7.401, 4.099, 7.681], [5.736, 3.373, 15.036], [0.233, 7.241, 12.972], [4.159, 1.677, 9.908], [8.576, 3.735, 11.777], [1.288, 5.886, 9.189], [7.306, 3.118, 14.647], [4.465, 5.47, 11.837], [1.242, 10.401, 9.363], [8.544, 7.384, 11.526], [4.566, 9.791, 5.406], [4.319, 6.324, 6.066], [9.563, 4.954, 12.184], [2.857, 5.726, 9.634], [6.839, 4.328, 22.145], [9.426, 2.575, 23.244], [4.176, 9.578, 23.237], [2.311, 4.35, 17.989], [9.428, 9.575, 23.241], [8.279, 0.829, 23.669], [5.43, 6.076, 21.661], [2.708, 6.077, 21.856], [1.592, 4.328, 22.148], [5.393, 6.12, 19.553], [6.158, 4.235, 19.958], [10.319, 2.729, 19.57], [9.425, 6.074, 23.243], [5.47, 4.331, 23.62], [9.564, 10.222, 17.734], [7.514, 1.52, 15.032], [0.219, 7.83, 23.61], [4.206, 0.54, 19.408], [2.15, 4.278, 16.066], [1.592, 7.829, 22.14], [1.892, 9.634, 18.064], [8.278, 4.328, 23.672], [4.797, 8.31, 17.785], [0.219, 4.324, 23.618], [9.274, 4.509, 19.507], [1.371, 0.869, 20.012], [2.821, 7.685, 18.381], [2.597, 1.111, 18.369], [6.967, 9.576, 18.169], [6.841, 7.823, 22.142], [3.653, 2.939, 18.638], [2.705, 2.58, 21.86], [6.641, 0.819, 20.076], [3.294, 1.092, 16.436], [9.348, 8.025, 19.389], [0.181, 2.57, 21.662], [5.374, 2.399, 19.483], [7.96, 6.074, 21.85], [6.692, 7.718, 19.944], [5.426, 2.586, 21.66], [6.842, 0.828, 22.142], [2.705, 9.579, 21.848], [0.109, 9.688, 19.426], [5.468, 0.83, 23.609], [7.981, 0.788, 18.483], [5.395, 9.374, 19.506], [8.279, 7.821, 23.669], [1.337, 7.864, 19.955], [7.955, 2.58, 21.855], [3.029, 7.832, 23.667], [3.79, 5.735, 18.424], [4.176, 2.58, 23.246], [4.062, 7.842, 20.014], [1.59, 0.828, 22.142], [0.536, 9.862, 15.189], [3.029, 0.826, 23.668], [1.341, 6.229, 17.952], [0.178, 9.579, 21.656], [5.47, 7.828, 23.613], [7.798, 7.668, 17.919], [5.15, 7.953, 15.745], [3.028, 4.331, 23.677], [4.177, 6.079, 23.246], [10.408, 6.242, 19.414], [5.428, 9.574, 21.653], [6.708, 5.938, 18.015], [2.951, 7.79, 16.172], [9.302, 6.301, 17.528], [0.185, 6.073, 21.663], [7.079, 7.809, 16.035], [0.219, 0.823, 23.616], [7.952, 9.575, 21.86], [8.184, 4.474, 17.549], [2.47, 1.23, 11.882], [9.346, 0.884, 19.972], [6.995, 8.811, 12.441], [6.257, 1.907, 17.736], [4.387, 1.322, 13.65], [9.91, 1.419, 15.86], [8.922, 2.52, 17.938], [1.301, 4.344, 19.927], [7.586, 3.401, 13.023], [1.1, 2.524, 17.971], [1.033, 6.316, 15.362], [8.386, 3.974, 15.517], [3.516, 3.668, 14.152], [2.557, 9.795, 15.68], [0.484, 9.258, 13.239], [5.0, 9.785, 15.309], [5.424, 1.298, 15.716]]}, "structure_after_r2SCAN": {"cell_angstrom": [10.5, 10.5, 29.0], "elements": "Si O Si O O Si Si O Si O O O O Si O Si O O O O Si O Si O O Si Si Si O O O O Si O O Si O O O Si O O O Si O Si O O O O O O O Si Si O O O O O O O Si Si Si O Si O O Si O O Hf Hf Hf Hf Hf O O O Hf Hf O Hf Hf O O O O O O Hf O O O O O O Hf Hf O Hf O O O O O O Hf O O O Hf O Hf O Hf Hf O O O O O Hf O Hf O O O O O Hf Hf O Hf Hf O O O O O O O O In O O Sr O O Sr O O O O Sr O Sr In In O In", "tags": "111100101001000000000101111000010101001010100010101100110001111111110011222122222111221121121212111112121112121222121121221212121221122121112122111111111111111111", "positions_angstrom": [[6.836, 4.723, 9.127], [2.685, 5.698, 13.493], [2.701, 2.01, 10.471], [9.56, 2.362, 11.41], [0.617, 8.298, 5.815], [5.634, 7.336, 8.495], [3.752, 6.53, 12.687], [6.863, 6.361, 8.945], [9.409, 0.737, 11.297], [8.092, 10.269, 7.891], [0.619, 5.64, 5.95], [4.871, 8.038, 9.746], [3.835, 1.949, 5.324], [0.667, 4.243, 6.78], [4.625, 6.351, 7.669], [8.202, 0.136, 6.296], [4.425, 3.103, 7.566], [7.179, 9.641, 5.484], [0.771, 4.534, 8.379], [8.822, 2.155, 8.525], [4.677, 1.736, 8.404], [5.28, 4.365, 9.554], [8.435, 2.931, 7.158], [2.472, 9.414, 9.835], [3.091, 7.617, 11.644], [3.909, 4.775, 10.35], [3.505, 0.236, 12.664], [1.352, 7.004, 6.41], [7.817, 1.752, 6.174], [5.42, 7.312, 5.323], [9.778, 3.491, 6.458], [0.087, 10.375, 10.505], [3.579, 0.453, 5.967], [4.954, 7.159, 13.57], [2.006, 3.444, 6.348], [3.708, 8.719, 10.65], [9.753, 10.49, 5.816], [1.272, 7.04, 8.044], [2.484, 9.696, 13.376], [5.799, 8.831, 5.889], [4.41, 9.869, 11.584], [2.869, 7.014, 5.862], [2.884, 3.569, 10.825], [7.788, 0.97, 8.939], [6.238, 1.427, 8.728], [0.658, 9.84, 6.312], [7.788, 4.15, 10.307], [2.009, 0.063, 5.758], [0.257, 6.3, 10.35], [0.725, 9.852, 7.921], [8.025, 0.489, 10.46], [9.376, 10.484, 12.721], [3.978, 0.544, 7.545], [3.627, 3.347, 6.17], [9.82, 6.492, 11.713], [1.667, 1.469, 9.334], [5.976, 8.555, 7.482], [4.214, 4.76, 5.571], [7.401, 4.099, 7.681], [5.813, 3.141, 14.924], [0.303, 7.089, 12.888], [4.146, 1.647, 9.901], [8.572, 3.682, 11.668], [1.26, 5.884, 9.177], [7.317, 2.82, 14.393], [4.501, 5.426, 11.696], [1.248, 10.376, 9.353], [8.575, 7.472, 11.643], [4.566, 9.791, 5.406], [4.319, 6.324, 6.066], [9.488, 4.923, 12.15], [2.83, 5.708, 9.588], [6.823, 3.869, 21.776], [9.411, 2.116, 22.874], [4.16, 9.118, 22.867], [2.332, 3.936, 17.617], [9.413, 9.115, 22.872], [8.264, 0.369, 23.3], [5.414, 5.617, 21.291], [2.693, 5.618, 21.487], [1.577, 3.869, 21.778], [5.408, 5.669, 19.185], [6.194, 3.791, 19.573], [10.327, 2.262, 19.199], [9.41, 5.614, 22.874], [5.454, 3.872, 23.251], [9.461, 9.636, 17.401], [7.486, 1.196, 14.626], [0.204, 7.371, 23.24], [4.172, 0.17, 19.191], [2.138, 3.851, 15.705], [1.577, 7.369, 21.771], [1.796, 9.214, 17.751], [8.263, 3.869, 23.302], [4.542, 8.323, 17.402], [0.204, 3.864, 23.248], [9.272, 4.055, 19.134], [1.332, 0.439, 19.654], [2.798, 7.26, 18.039], [2.611, 0.7, 18.077], [6.906, 9.136, 17.811], [6.826, 7.364, 21.772], [3.666, 2.527, 18.281], [2.69, 2.121, 21.491], [6.639, 0.371, 19.706], [3.351, 0.52, 16.198], [9.35, 7.54, 19.113], [0.166, 2.111, 21.292], [5.368, 1.963, 19.146], [7.944, 5.615, 21.48], [6.672, 7.293, 19.554], [5.411, 2.127, 21.291], [6.827, 0.369, 21.773], [2.69, 9.119, 21.479], [0.078, 9.226, 19.078], [5.453, 0.37, 23.239], [7.973, 0.323, 18.118], [5.374, 8.992, 19.161], [8.264, 7.362, 23.3], [1.35, 7.405, 19.6], [7.939, 2.12, 21.486], [3.014, 7.372, 23.298], [3.838, 5.346, 17.963], [4.161, 2.12, 22.877], [4.106, 7.357, 19.594], [1.574, 0.368, 21.773], [0.346, 9.477, 14.982], [3.013, 0.367, 23.298], [1.345, 5.78, 17.601], [0.162, 9.12, 21.287], [5.454, 7.369, 23.244], [7.874, 7.295, 17.587], [5.174, 7.777, 15.523], [3.013, 3.872, 23.308], [4.162, 5.619, 22.876], [10.422, 5.771, 19.072], [5.413, 9.114, 21.284], [6.715, 5.584, 17.636], [2.915, 7.388, 15.822], [9.329, 5.88, 17.178], [0.169, 5.614, 21.294], [7.125, 7.448, 15.684], [0.204, 0.364, 23.246], [7.936, 9.116, 21.49], [8.169, 4.063, 17.234], [2.435, 1.217, 11.844], [9.336, 0.422, 19.591], [7.151, 8.838, 13.019], [6.25, 1.471, 17.4], [4.364, 1.215, 13.553], [9.886, 1.149, 15.461], [8.913, 2.062, 17.585], [1.297, 3.895, 19.549], [7.506, 3.236, 12.797], [1.109, 2.083, 17.6], [0.892, 5.905, 15.071], [8.506, 3.564, 15.229], [3.664, 3.557, 13.873], [2.309, 9.348, 15.525], [0.449, 9.105, 12.983], [5.421, 9.513, 14.816], [5.404, 0.995, 15.456]]}, "run_times": ["melt and quench of 2 cells with the learned potential PET-MAD, 64 runs (162 atoms): 3,182 to 5,678 s each on 4 vCPUs (AMD EPYC, Intel Xeon).", "r²SCAN relaxation, 128 runs (162 atoms): 132 to 921 s each on 16 vCPUs (AMD EPYC, Intel Xeon).", "HSE06 single point, 4 runs (162 atoms): 503 to 770 s each on 16 vCPUs (AMD EPYC)."]}